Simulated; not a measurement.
{"material": "amorphous Hf₂Si₂O₅N₂", "defect": "electrons trapped by the film itself, singly and as a closed-shell pair", "method": "These results are calculated by density functional theory, in the hybrid HSE06 unless a key names another functional. The film is modelled by 6 periodic cells, with no surface, which were chosen from 12 for a low energy, a wide gap and few dangling bonds. First the learned potential PET-MAD-S 1.6 quenched them from the melt at about 70 K/ps, with springs to keep hot anions from pairing. r²SCAN then aged each by keeping whichever of over 100 local disturbances lowered it, and r²SCAN+rVV10 relaxed it to zero stress. Plain r²SCAN then relaxed its atoms once more. Each site is one cell, with the deepest trap that was found in it at each charge. A pair can lie elsewhere than a single carrier, or switch several bonds, so U needn't be one trap's. Our plane-wave PAW DFT code relaxed each charge at fixed volume and spin, first in r²SCAN (500 eV) from distorted starts and from the neighbouring charges' structures, and then in HSE06 (450 eV) from the best of those, at Γ. Spin–orbit coupling and zero-point motion are left out. Charged cells have Kumagai and Oba's correction, and vertical levels that of Gake et al., both in our own code, with the film's dielectric constants from perturbation theory in r²SCAN, at Γ in one to three of its cells.", "known_error": "In our tests, mostly on vacancies, H and main-group guests in oxides and nitrides, a site's thermodynamic level in HSE06 moved by 0.05 eV in VASP at the same structures (root mean square), by 0.2 in a cell four times as large, and by 0.2 with 60% more starts, which moved a mean of six sites by 0.1. Most hardly moved, and a few by 1 eV or more. Those starts moved HSE06's vertical levels by 0.4 eV, and formation energies in both HSE06 and r²SCAN by 0.2, apart from two sites in Si₃N₄. Where we compared them, HSE06's gaps of such cells lay from about 1.5 eV under measured ones (SiO₂ and AlN) to about 1 over (Nb₂O₅), so whether a level near an edge is in a real film's gap isn't settled.", "check_against_measurements": "We found no measured level of an identified defect in an amorphous nitride. In HSE06, eleven vertical levels in amorphous oxides were 0.9 eV from measured absorption, photoemission and detrapping energies (root mean square), which misses our bar of 0.6, though an absorption also has the attraction that these leave out. The error in a change was 1.2 eV, against 2.1 for predicting none. HSE06's thermodynamic levels in two silicate glasses failed against redox potentials in melts: under 80% of pairs were in order, and changes were worse than predicting none. A melt compensates each charge and these cells don't, and the errors follow the defect's charge, by about 1 eV for each unit.", "definitions": "A level is the Fermi level at which two relaxed charges are equal in energy, whatever barrier lies between them. A vertical level keeps the atoms of its first charge, and has no attraction between electron and hole. Each method's edges are its own highest filled and lowest empty levels of the same cell with nothing added. They can be tail states, and they and the film's own traps can lie on the miscoordinated atoms that a fast quench leaves. U is the level at which a charge gains an electron less that at which it loses one. A carrier counts as spread if under about half of it lies in a sphere of 15 atoms' volume. So small a cell can't hold a shallow, hydrogen-like state. A state with no unpaired electron is spin-restricted. Each method has its own state of each charge, which is the lowest that it found, except that one with a spread carrier has to be 0.7 eV lower to count. Charges that weren't tried can be lower, as the film itself can trap further carriers. A bond is any contact within 0.45 Å of the covalent radii's sum that no third atom bridges at over 80°. An atom's spin or share is that in its Voronoi cell.", "charges_tried": ["0", "−1", "−2"], "site": "3 of 6", "the_host_cells_atoms_by_number_of_bonds_in_r2scan": {"Hf": {"5": 3, "6": 10, "7": 6, "8": 1}, "N": {"3": 8, "4": 12}, "O": {"2": 19, "3": 29, "4": 2}, "Si": {"4": 20}}, "structure_before_relaxing_made_from_the_r2scan_host": {"lattice_angstrom": [[11.173, -0.176, -0.069], [-0.179, 10.905, -0.076], [-0.07, -0.076, 11.481]], "positions_angstrom": {"Hf1": [9.82, 8.28, 0.69], "Hf2": [6.39, 10.63, 3.7], "Hf3": [3.21, 0.43, 2.74], "Hf4": [1.34, 8.07, 3.59], "Hf5": [1.79, 8.19, 10.33], "Hf6": [5.56, 7.29, 6.98], "Hf7": [5.02, 3.92, 2.46], "Hf8": [0.6, 6.17, 7.95], "Hf9": [10.5, 5.46, 2.31], "Hf10": [8.42, 5.91, 7.16], "Hf11": [3.77, 10.14, 5.66], "Hf12": [1.84, 3.45, 2.27], "Hf13": [9.34, 8.34, 8.86], "Hf14": [0.58, 10.73, 4.97], "Hf15": [7.4, 6.37, 3.82], "Hf16": [4.96, 10.08, 8.61], "Hf17": [9.96, 3.58, 8.81], "Hf18": [3.8, 6.68, 1.12], "Hf19": [6.39, 7.44, 10.22], "Hf20": [0.14, 4.32, 5.33], "N21": [3.0, 10.17, 9.88], "N22": [1.26, 10.11, 2.89], "N23": [10.41, 0.23, 6.31], "N24": [4.33, 10.01, 3.67], "N25": [6.77, 5.69, 5.77], "N26": [5.77, 7.52, 0.62], "N27": [3.21, 7.57, 2.92], "N28": [-0.15, 3.75, 3.24], "N29": [8.05, 8.77, 10.76], "N30": [10.16, 4.67, 6.95], "N31": [0.41, 4.94, 9.56], "N32": [5.6, 9.84, 10.6], "N33": [5.9, 3.23, 7.0], "N34": [0.13, 6.4, 4.53], "N35": [2.65, 0.86, 4.87], "N36": [6.21, 8.26, 3.45], "N37": [6.58, 3.26, 1.05], "N38": [10.32, 7.41, 7.2], "N39": [2.17, 6.42, 11.23], "N40": [5.38, 3.5, 9.83], "O41": [4.33, 7.89, 5.35], "O42": [5.39, 3.59, 4.41], "O43": [4.85, 5.0, 0.46], "O44": [5.8, 5.7, 2.91], "O45": [6.05, 0.85, 8.27], "O46": [3.55, 0.02, 7.58], "O47": [10.53, 1.79, 8.65], "O48": [4.35, 5.33, 6.32], "O49": [3.27, 4.53, 8.61], "O50": [7.12, 5.39, 10.91], "O51": [9.33, 2.32, 4.76], "O52": [8.28, 7.71, 2.04], "O53": [7.72, 0.86, 0.13], "O54": [3.26, 2.95, 6.56], "O55": [5.73, 0.74, 5.55], "O56": [3.17, 4.92, 2.18], "O57": [9.19, 3.77, 10.67], "O58": [1.89, 7.54, 8.53], "O59": [3.61, 2.39, 2.49], "O60": [2.57, 3.73, 10.94], "O61": [8.31, -0.14, 4.65], "O62": [9.6, 10.22, 8.66], "O63": [3.36, 8.66, 0.29], "O64": [2.17, 3.65, 4.31], "O65": [8.97, 2.17, 2.0], "O66": [6.62, 1.28, 2.65], "O67": [8.96, 6.23, 9.4], "O68": [0.69, 4.64, 0.92], "O69": [8.75, 5.17, 3.04], "O70": [10.76, 0.79, 3.36], "O71": [9.62, 6.13, 0.47], "O72": [10.89, 8.16, 10.39], "O73": [1.35, 1.44, 1.63], "O74": [0.79, 2.49, 5.97], "O75": [1.96, 9.22, 5.37], "O76": [1.73, 5.15, 6.59], "O77": [4.94, 7.91, 8.85], "O78": [6.12, 5.7, 8.39], "O79": [7.99, 1.48, 6.75], "O80": [5.44, 9.36, 6.83], "O81": [8.77, 7.02, 5.28], "O82": [7.54, 7.78, 7.85], "O83": [10.33, 10.18, 1.06], "O84": [6.92, 9.84, 1.54], "O85": [10.72, 8.76, 4.64], "O86": [3.07, 1.92, 9.27], "O87": [7.95, 4.03, 8.35], "O88": [1.12, 0.15, 8.35], "O89": [0.06, 7.61, 2.02], "O90": [4.17, 0.23, 1.01], "Si91": [2.61, 0.43, 8.86], "Si92": [5.66, 4.38, 5.75], "Si93": [6.31, 4.06, 8.46], "Si94": [2.3, 2.42, 5.38], "Si95": [6.02, 4.16, 11.29], "Si96": [10.72, 0.36, 7.96], "Si97": [0.38, 0.22, 2.14], "Si98": [9.03, 0.92, 5.64], "Si99": [1.39, 4.95, 10.96], "Si100": [10.34, 7.39, 5.42], "Si101": [8.78, 5.3, 10.76], "Si102": [3.14, 4.48, 7.02], "Si103": [9.96, 2.28, 3.25], "Si104": [7.15, 10.2, -0.09], "Si105": [4.07, 10.05, -0.21], "Si106": [6.72, 8.21, 1.81], "Si107": [4.5, 8.25, 3.76], "Si108": [7.47, 1.9, 1.4], "Si109": [3.61, 3.38, 9.73], "Si110": [6.37, 1.56, 6.84]}}, "gap_in_hse06_ev": 4.3, "gap_in_r2scan_ev": 3.34, "levels": [{"charges": "0/−1", "above_valence_edge_in_hse06_ev": 3.88, "below_conduction_edge_in_hse06_ev": 0.43, "above_valence_edge_in_r2scan_ev": 3.16}, {"charges": "−1/−2", "above_valence_edge_in_hse06_ev": 3.84, "below_conduction_edge_in_hse06_ev": 0.47, "above_valence_edge_in_r2scan_ev": 3.32}, {"charges": "0/−2", "above_valence_edge_in_hse06_ev": 3.86, "below_conduction_edge_in_hse06_ev": 0.45, "above_valence_edge_in_r2scan_ev": 3.24}], "vertical_levels": [{"from_charge": "−1", "to_charge": "0", "above_valence_edge_in_hse06_ev": 2.81, "below_conduction_edge_in_hse06_ev": 1.49}, {"from_charge": "−2", "to_charge": "−1", "above_valence_edge_in_hse06_ev": 1.98, "below_conduction_edge_in_hse06_ev": 2.32}], "u_by_charge_in_hse06_ev": {"−1": -0.04}, "states_in_hse06": [{"charge": "0", "unpaired_electrons": 0, "lowest_of_the_charges_tried_at_fermi_levels": "below 3.86 eV", "unpaired_electrons_tried_in_either_method": [0], "starts": {"HSE06": 1, "r²SCAN": 3}, "largest_force_ev_per_angstrom": 0.033}, {"charge": "−1", "unpaired_electrons": 1, "carriers": "bound", "correction_included_in_hse06_ev": 0.14, "atoms_with_most_spin": [{"atom": "Hf6", "spin": 0.61, "bonds": "O at 2.10, O at 2.11, O at 2.16, O at 2.18, O at 2.33, N at 2.46, O at 2.67 Å"}], "other_minima": [{"uncorrected_energy_over_this_in_hse06_ev": 0.11, "unpaired_electrons": 1}], "unpaired_electrons_tried_in_either_method": [1], "starts": {"HSE06": 6, "r²SCAN": 12}, "largest_force_ev_per_angstrom": 0.032, "relaxed_positions_of_atoms_that_moved_over_0.15_angstrom": {"Hf6": [5.35, 7.18, 6.93], "O48": [4.33, 5.22, 6.2], "O67": [9.13, 6.15, 9.41], "O82": [7.61, 7.79, 8.21]}}, {"charge": "−2", "unpaired_electrons": 0, "carriers": "bound", "lowest_of_the_charges_tried_at_fermi_levels": "above 3.86 eV", "correction_included_in_hse06_ev": 0.49, "trapped_pairs": [{"what": "a pair of electrons", "mainly_on": [{"atom": "Si101", "share": 0.2, "bonds": "O at 1.65, O at 1.66, O at 1.72, O at 1.74 Å"}, {"atom": "Hf19", "share": 0.14, "bonds": "N at 2.01, O at 2.08, N at 2.16, O at 2.21, O at 2.62, N at 2.66 Å"}, {"atom": "Hf13", "share": 0.11, "bonds": "O at 1.93, O at 2.10, O at 2.15, N at 2.21, O at 2.24, N at 2.47 Å"}]}], "unpaired_electrons_tried_in_either_method": [0], "starts": {"HSE06": 1, "r²SCAN": 17}, "largest_force_ev_per_angstrom": 0.012, "relaxed_positions_of_atoms_that_moved_over_0.15_angstrom": {"Hf1": [9.69, 8.23, 0.55], "Hf8": [0.49, 6.08, 8.04], "Hf10": [8.56, 5.85, 7.01], "Hf13": [9.32, 8.18, 8.92], "Hf19": [6.56, 7.56, 10.34], "N29": [8.02, 9.08, 10.82], "N30": [10.2, 4.54, 6.86], "N31": [0.52, 4.69, 9.55], "N32": [5.53, 9.99, 10.66], "O47": [10.24, 1.71, 8.71], "O50": [7.09, 5.46, 10.77], "O53": [7.64, 1.03, 0.18], "O57": [9.07, 4.0, 10.62], "O62": [9.67, 10.05, 8.61], "O67": [9.53, 5.95, 9.06], "O74": [0.77, 2.42, 5.84], "O77": [5.1, 7.98, 8.92], "O78": [5.82, 5.64, 8.33], "O82": [7.57, 7.57, 7.92], "O87": [7.89, 4.16, 8.27], "O88": [1.08, 0.32, 8.36], "Si101": [8.79, 5.64, 10.61], "Si104": [7.07, 10.38, -0.04]}}]}